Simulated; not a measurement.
{"formula": "YPdPtIn", "space_group": "P-6m2", "property": "Bader charges", "method": {"name": "r²SCAN, with Bader's analysis of the density", "program": "our DFT code", "known_error": "In our tests on over 100 crystals, our DFT code's and VASP's mean charges of an element differed by 0.01 e in the median, and by about 0.3 e at most, in perchlorates, where our DFT code's match a calculation with all the electrons."}, "notes": ["A Bader charge is not an oxidation state: in a salt it's usually smaller, and in an alloy it also counts how the atoms share the space.", "Our own script averages the atoms' charges, and gives any maximum of the density on a bond between two like atoms of a non-metal or metalloid to those atoms.", "Electrons between the atoms, as in an electride, count as an atom's unless the density has a maximum there.", "The values leave out spin–orbit coupling."], "structure": {"cell": {"a": 4.558, "c": 8.974}, "sites": [["Y", "1a", 0, 0, 0], ["Y", "1d", "1/3", "2/3", 0.5], ["Pd", "2g", 0, 0, 0.3392], ["Pt", "2h", "1/3", "2/3", 0.1632], ["In", "2i", "2/3", "1/3", 0.2497]], "relaxed_in": "r²SCAN", "starting_structure": "a calculated one from the Open Quantum Materials Database"}, "values": {"mean_charges_e": {"Y": 1.8, "Pd": -0.92, "Pt": -1.34, "In": 0.47}, "mean_basin_volumes_Å3": {"Y": 15.0, "Pd": 21.7, "Pt": 24.7, "In": 19.3}}, "ground_state": {"method": "r²SCAN", "program": "our DFT code", "energy_above_hull_meV_per_atom": 8, "magnetic_order": "none"}, "repeats": [{"of": "Bader's analysis", "report": ["The program critic2 divided VASP's r²SCAN density of our DFT code's structure among the atoms by Bader's method.", "Bader charges, in e, as each element's mean: Y +1.79, Pd −0.92, Pt −1.34 and In +0.46."]}], "notes_on_the_results": {"notes": ["The remaining notes are on the crystal's structure and ground state.", "The crystal lies 8 meV per atom above another structure of this formula, one from OQMD in space group P6_3mc."]}, "run_times": {"this_property": ["Our DFT code, r²SCAN single point with Bader charges (8 atoms, 726 k-points): 65 s on 4 vCPUs (Intel Xeon)."]}}